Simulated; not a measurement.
{"formula": "BaAu2GeSe2S2", "space_group": "C2", "property": "electronic permittivity and Born charges", "method": {"name": "HSE06 perturbation theory, with the ions held, on the structure from r²SCAN+rVV10", "program": "dft", "known_error": "In our tests of HSE06 on 19 crystals without moments, the electronic permittivity was typically 2% from the measured one, and at worst 35% too low."}, "notes": ["The indices and the reflectance, at normal incidence, hold well below the gap and above the vibrations, and the polarisability is by Clausius and Mossotti's relation. A single permittivity is a mean over directions, and the single index and the reflectance follow from the mean electronic permittivity. The principal indices are listed lowest first, and the birefringence is their spread.", "Tensors have x along a and y in the plane of a and b, and a Born tensor is that of the atom at its site's listed position, with a row for each direction of the field.", "The structure's stability wasn't tested in HSE06.", "The values leave out spin–orbit coupling."], "caution": "Some of these results are doubtful; see the notes after them.", "structure": {"cell": {"a": 11.365, "b": 6.527, "c": 7.835, "beta": 134.06}, "sites": [["Ba", "2a", 0, 0, 0], ["Au", "4c", 0.1785, 0.01, 0.669], ["Ge", "2b", 0, 0.4956, 0.5], ["Se", "4c", 0.1701, 0.7068, 0.8442], ["S", "4c", 0.1604, 0.3089, 0.489]], "relaxed_in": "r²SCAN+rVV10", "starting_structure": "a calculated one from the Open Quantum Materials Database"}, "values": {"electronic_permittivity": 6.31, "refractive_index": 2.51, "principal_refractive_indices": [2.372, 2.496, 2.66], "birefringence": 0.289, "reflectance_below_the_gap": 0.185, "electronic_polarisability_Å3_per_formula_unit": 31.9, "electronic_permittivity_tensor": [[5.72, 0, -0.22], [0, 7.08, 0], [-0.22, 0, 6.14]], "born_charges_e": [{"site": "Ba", "mean": 2.91, "tensor": [[3.33, 0, 0.17], [0, 2.25, 0], [0.15, 0, 3.13]]}, {"site": "Au", "mean": 0.48, "tensor": [[0.37, 0.11, -0.29], [0.1, 0.74, -0.1], [-0.33, -0.17, 0.33]]}, {"site": "Ge", "mean": 2.66, "tensor": [[2.22, 0, 0.44], [0, 3.38, 0], [0.51, 0, 2.38]]}, {"site": "Se", "mean": -1.51, "tensor": [[-1.32, 0.28, -0.03], [0.16, -1.6, -0.43], [-0.03, 0.01, -1.61]]}, {"site": "S", "mean": -1.75, "tensor": [[-1.83, 0.14, 0], [0.58, -1.95, -0.18], [0.03, -0.19, -1.48]]}]}, "ground_state": {"method": "r²SCAN+rVV10", "program": "dft", "energy_above_hull_meV_per_atom": 31, "magnetic_order": "none"}, "notes_on_the_results": {"notes": ["Those differ slightly, which adds to the error of any difference between the runs, and can by itself fail a check.", "The field's k-mesh was a little too coarse. So HSE06's response is corrected by two thirds of the change that r²SCAN shows from that mesh to a converged one, since HSE06's electronic permittivity changed by about that share in our tests. Uncorrected, the mean electronic permittivity is 6.17.", "Where the gap without exact exchange is narrow or closed, as it is here, HSE06's electronic permittivity can be far off.", "The remaining notes are on the crystal's structure and ground state.", "At its size, the gap in r²SCAN+rVV10 is typically 20 to 40% too narrow, by our tests, and can be under half the real one."]}, "run_times": {"this_property": ["HSE06 single point (8 atoms, 45 k-points): 28 s on 16 vCPUs (Intel Xeon).", "HSE06 DFPT permittivity and Born charges with their ground state (8 atoms, 45 k-points): 24 min on 16 vCPUs (Intel Xeon).", "r²SCAN DFPT permittivity and Born charges with their ground state (8 atoms, 45 k-points): 66 s on 16 vCPUs (Intel Xeon).", "r²SCAN DFPT permittivity and Born charges with their ground state (8 atoms, 108 k-points, further k-points of its own for the field's response): 44 s on 16 vCPUs (Intel Xeon).", "Together these used 6.9 vCPU-hours."]}}